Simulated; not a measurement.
{"film": "amorphous Ga–Zn oxide (Ga:Zn = 1:5)", "defect": "an oxygen vacancy", "method": "Plane-wave PAW DFT in VASP 6.6.1, with the potentials In_d, Ga_d_GW, Zn, O and H, at 450 eV, in a periodic amorphous cell of about 72 metal atoms, made self-consistent at the one k-point (¼, ¼, ¼). Each run begins with a rough one in PBEsol, which in a charged cell gives a BRMIX warning, as it starts from neutral atoms. Every run is a single point at a structure that r²SCAN relaxed in our DFT code, in a cell that a learned potential had quenched. A defect's structure is a minimum from a search about one site. It needn't be the lowest there, nor its charge the stable one. The cell has one defect for about 100 O, and a uniform background cancels any charge. Its O are matched to the perfect film's by the least movement, which also names any vacant site, and a distance from the defect is from the nearest of that site and its H. The O K edge is the absorption of X-rays by one O's 1s electron, in the dipole approximation, as the mean of three polarisations. The cell is made self-consistent, without spin, with a whole 1s electron or half of one taken from that O and from the cell, in the meta-GGA r²SCAN or LAK. With that density held, the empty levels are found at four special k-points. A line's energy is its level, plus the cost in total energy of the whole hole in the same functional, plus one constant for each method, which puts crystalline ZnO's highest peak at 537.6 eV, the median of seven published spectra, which span 1.1 eV. Lines are Gaussians, 1 eV wide at half height, and there are no vibrations or excitations of a second electron. Everything is for 528 to 548 eV. The edge is where the cross-section first reaches 0.25 Mb, the mean energy is weighted by it, and a peak is a maximum that stands out by 3% of the highest. An initial-state shift is the depth of r²SCAN's 1s level with no hole, less the mean in the perfect cell. For that, the levels of the half of the atoms that lie furthest from the defect are aligned with the perfect cell's. The O is the hydroxyl's, or at a vacancy the one within 4 Å whose level the vacancy changes most, up or down. It's compared with the O at the same site of the perfect film. A film's spectrum would be the mean over all its O. In, Ga and Zn count as bonded to O within 2.65, 2.35 and 2.5 Å, and to H within 2.45, 2.2 and 2.25, and H to O within 1.3.", "film's_making": "The film is modelled by 7 cubic, periodic and stoichiometric cells of 150 atoms, with no surface and no hydrogen of their own. A learned potential cooled each from a melt, at 30 K/ps from 1,900 to 700 K, at no pressure. Most compositions were cooled more slowly, but those like this one then tend to crystallise. 1 more of this film's cells was dropped for beginning to crystallise. r²SCAN relaxed the cells to zero pressure, though a cube keeps a shear stress of about 1 GPa, and aged them: it put a vacancy (neutral, and +2) or a proton at each O, or a hydride beside each metal atom, relaxed, undid that and relaxed again, and kept any form that was over 0.04 eV lower with no O–O or metal–metal bond. A wider search can still find lower ones. A sputtered or ALD film isn't made so, and its structure may differ.", "known_errors": "At three sites in r²SCAN with a whole hole, a 3×3×3 mesh in place of the four k-points changed the cross-section by 1% on average, and moved the edge and peaks by at most 0.1 eV, though a faint peak can come or go. No larger cell was tried, and no second code has repeated a spectrum.", "lab_check": "Six measured peaks of crystalline β-Ga₂O₃, In₂O₃ and Mg(OH)₂ were compared with our nearest ones. On the scale that we had fixed beforehand, from the highest peaks of ZnO and MgO, r²SCAN's with a whole hole were 1.0 eV off on average, or 30% of the peaks' spacing, which misses our bar of 15%. That matched different peaks of MgO, so after seeing the spectra we set the scale here on ZnO alone. On it the miss is 0.5 eV (15%) with a whole hole in either functional, which is no fresh test. Half a hole does as well on the oxides, but gives no separate first peak in the hydroxide. The heights weren't checked, and we found no measured spectrum of a film like these or of a defect.", "series": "O K edges: oxygen vacancies in amorphous Ga–Zn oxide (Ga:Zn = 1:5)", "cell": {"name": "cell 6, site 72", "atoms_with_no_defect": "Ga12 Zn60 O78", "side_Å": 12.24, "film's_density_g/cm³": 5.27}, "charge": "0", "metals_about_the_vacant_site_in_the_perfect_film": "Ga2Zn", "atoms_within_4_Å_of_the_defect_or_described_below,_by_their_numbers_in_this_cell,_xyz_in_Å": "the vacant site: 0.00 0.00 0.00; Ga 4: -0.06 -1.25 0.24; Ga 8: 0.47 0.49 -1.37; O 147: -1.54 -0.84 1.51; Zn 68: -0.39 0.53 2.51; O 106: 0.32 2.34 -1.14; O 122: -0.87 -2.32 -1.00; O 79: 1.42 1.01 2.06; O 143: 0.58 -2.37 1.57; O 97: -0.63 0.00 -2.93; O 138: 2.11 0.38 -2.18; Zn 55: -1.99 -1.11 -2.10; Zn 62: 2.95 0.28 0.98; O 105: 2.98 -1.41 0.08; O 130: -3.27 -0.30 -0.89; Ga 6: -3.15 -1.24 0.66; Zn 31: -1.28 3.33 -0.48; Zn 17: 2.15 2.95 -0.68; Zn 28: 2.83 -1.46 -1.94; Zn 65: -0.65 -2.18 2.98; Zn 71: 2.45 -2.54 1.68; O 141: -1.80 1.70 3.08", "O": "atom 105", "is": "the most changed O within 4 Å", "neighbours_(and_how_many_O_each_metal_has)": "Zn at 1.91 Å (4 O), Zn at 1.99 Å (4 O), Zn at 2.02 Å (5 O), Zn at 2.03 Å (4 O)", "from_the_defect_Å": 3.3, "in_the_perfect_film": "Ga at 1.93 Å (4 O), Zn at 1.99 Å (4 O), Zn at 2.06 Å (5 O), Zn at 2.16 Å (4 O)", "moved_from_there_Å": 0.43, "initial-state_shift_in_r²SCAN_eV": -0.19, "of_which_the_change_from_the_perfect_film_eV": -0.58, "absorption_in_the_perfect_film": {"cross-section_in_Mb_at_every_0.5_eV_from_528_eV": {"r²SCAN, whole hole": "0.00 0.00 0.00 0.00 0.00 0.00 0.01 0.04 0.12 0.29 0.57 0.91 1.32 1.54 1.47 1.26 0.96 0.74 0.69 0.60 0.51 0.48 0.46 0.43 0.39 0.41 0.42 0.40 0.40 0.40 0.36 0.34 0.36 0.37 0.34 0.37 0.40 0.41 0.41 0.42 0.43", "r²SCAN, half a hole": "0.00 0.00 0.00 0.00 0.00 0.01 0.03 0.07 0.15 0.28 0.44 0.67 1.02 1.43 1.75 1.63 1.25 1.05 0.97 0.84 0.73 0.66 0.62 0.55 0.52 0.52 0.51 0.51 0.52 0.47 0.41 0.42 0.43 0.41 0.42 0.45 0.46 0.46 0.47 0.46 0.46", "LAK, whole hole": "0.00 0.00 0.00 0.00 0.00 0.00 0.01 0.05 0.14 0.33 0.62 1.00 1.36 1.47 1.38 1.18 0.88 0.70 0.66 0.56 0.48 0.45 0.43 0.40 0.37 0.39 0.41 0.39 0.39 0.38 0.35 0.33 0.35 0.35 0.33 0.36 0.39 0.40 0.41 0.42 0.42"}, "peaks_in_eV_(and_Mb)": {"r²SCAN, whole hole": "534.6 (1.54)", "r²SCAN, half a hole": "535.1 (1.77)", "LAK, whole hole": "534.4 (1.47)"}, "edge_eV": {"r²SCAN, whole hole": 532.42, "r²SCAN, half a hole": 532.4, "LAK, whole hole": 532.34}, "mean_energy_eV": {"r²SCAN, whole hole": 538.4, "r²SCAN, half a hole": 538.64, "LAK, whole hole": 538.35}}, "absorption_with_the_defect": {"cross-section_in_Mb_at_every_0.5_eV_from_528_eV": {"r²SCAN, whole hole": "0.00 0.00 0.00 0.00 0.00 0.01 0.03 0.08 0.17 0.30 0.55 0.89 1.06 1.14 1.24 1.14 0.96 0.83 0.73 0.63 0.55 0.53 0.53 0.52 0.52 0.51 0.47 0.41 0.39 0.37 0.38 0.40 0.38 0.38 0.41 0.45 0.46 0.43 0.41 0.44 0.46", "r²SCAN, half a hole": "0.00 0.00 0.00 0.00 0.01 0.03 0.07 0.13 0.19 0.33 0.56 0.73 0.84 1.08 1.30 1.31 1.19 1.07 0.98 0.83 0.72 0.71 0.70 0.67 0.65 0.62 0.56 0.51 0.47 0.46 0.47 0.45 0.45 0.48 0.51 0.53 0.50 0.47 0.48 0.51 0.49", "LAK, whole hole": "0.00 0.00 0.00 0.00 0.00 0.01 0.04 0.10 0.19 0.35 0.64 0.94 1.03 1.11 1.18 1.05 0.87 0.77 0.70 0.62 0.53 0.50 0.50 0.49 0.48 0.48 0.45 0.40 0.38 0.36 0.37 0.38 0.36 0.36 0.40 0.44 0.45 0.42 0.40 0.43 0.45"}, "peaks_in_eV_(and_Mb)": {"r²SCAN, whole hole": "535.0 (1.24), 545.8 (0.46)", "r²SCAN, half a hole": "535.2 (1.33), 545.5 (0.53)", "LAK, whole hole": "534.9 (1.18), 545.8 (0.45)"}, "edge_eV": {"r²SCAN, whole hole": 532.33, "r²SCAN, half a hole": 532.27, "LAK, whole hole": 532.21}, "mean_energy_eV": {"r²SCAN, whole hole": 538.71, "r²SCAN, half a hole": 538.92, "LAK, whole hole": 538.64}}, "change_from_the_perfect_film_eV": {"edge": {"r²SCAN, whole hole": -0.08, "r²SCAN, half a hole": -0.13, "LAK, whole hole": -0.12}, "mean energy": {"r²SCAN, whole hole": 0.31, "r²SCAN, half a hole": 0.28, "LAK, whole hole": 0.29}}, "run_times": ["r²SCAN ground state, with core levels and field gradients, in VASP, 2 runs (149 to 150 atoms): 338 to 452 s each on 16 vCPUs (AMD EPYC).", "r²SCAN single point with a core hole, and its absorption at that density, in VASP, 2 runs (149 to 150 atoms): 964 to 1,826 s each on 16 vCPUs (AMD EPYC).", "r²SCAN single point with half a core hole, and its absorption at that density, in VASP, 2 runs (149 to 150 atoms): 1,297 to 1,380 s each on 16 vCPUs (AMD EPYC, Intel Xeon).", "LAK single point with a core hole, and its absorption at that density, in VASP, 2 runs (149 to 150 atoms): 837 to 1,127 s each on 16 vCPUs (AMD EPYC, Intel Xeon).", "LAK ground state, with core levels and field gradients, in VASP, 2 runs (149 to 150 atoms): 452 to 483 s each on 16 vCPUs (Intel Xeon)."]}